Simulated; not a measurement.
{"formula": "Ag2NiF8", "space_group": "P2_1/c", "property": "relaxed structure and formation energy", "method": {"name": "r²SCAN+U (U = 2.4 eV on Ni)", "program": "dft", "known_error": "On oxides and halides with a U in our tests, it missed measured formation enthalpies by 0.03 eV per atom and volumes by 1% on average. Its competing phases and elements may have used any of our builds. Put on one zero, their energies agreed within 0.13 meV per atom in nine of ten, but about one magnetic run in fifty ended in another state."}, "notes": ["The hull is built from a list of measured and predicted phases of these elements, in the same method. Most of those were relaxed by a learned potential and then loosely by DFT, which in a few left the potential's cell as it was.", "The energies of the metals with a U, and of O₂, F₂ and Cl₂, each have a shift that is fitted to measured formation enthalpies.", "In our tests on fluorides of Cr and Co, the method favoured the metal's higher valence by about 0.2 eV per metal atom, which bears on the energy above the hull.", "A label such as F1 counts that element's sites, in the structure's order.", "The formation energy is relative to fcc Ag, Ni's fitted energy and F₂'s fitted energy.", "Our list of phases has no other structure of this formula, so none was compared.", "In our tests on five chlorides and bromides, the gap in r²SCAN with a U was up to 1.5 eV too narrow. We have tested no fluoride, whose gap may be several eV too narrow.", "r²SCAN+U can choose the wrong magnetic order, or give one to a crystal that really has none."], "values": {"formation_energy_eV_per_atom": -1.499, "energy_above_hull_meV_per_atom": 0, "band_gap_eV": 1.21, "gap_is_direct": false, "least_direct_gap_eV": 1.33, "density_g_per_cm3": 4.89, "volume_Å3_per_atom": 13.16, "magnetic_order": "antiferromagnetic", "kind_of_order_is_decided_in_this_method": true, "net_moment_μB_per_formula_unit": 0.0, "dimensions_of_bonding": 3, "is_polar": false, "nearest_neighbours_Å": {"Ag–F": 1.91, "Ni–F": 1.96}, "neighbours": {"Ag": "6 F (4 at 1.91 to 1.95 and 2 at 2.63 to 2.72 Å) [AgF₄ square; 1 more F at 3.10 Å]", "Ni": "6 F (2 at 1.96 and 4 at 2.00 Å) [NiF₆ octahedron, angles 80 to 100°]", "F1": "1 Ag at 1.95 Å and 1 Ni at 2.00 Å (Ag–F–Ni 134°)", "F2": "1 Ag at 1.95 Å and 1 Ni at 1.96 Å (Ag–F–Ni 123°)", "F3": "1 Ag at 1.94 Å and 1 Ni at 2.00 Å (Ag–F–Ni 138°)", "F4": "3 Ag (1 at 1.91, 1 at 2.63 and 1 at 2.72 Å)"}, "shortest_distances_of_other_pairs_Å": {"Ag–Ni": 3.44, "Ag–Ag": 3.66}, "lowest_mixture_of_other_formulas": [{"formula": "AgF3", "space_group": "R-3c", "share_of_atoms": 0.727, "formation_energy_eV_per_atom": -1.178, "structure_is_from": "our own calculations"}, {"formula": "NiF2", "space_group": "P4_2/mnm", "share_of_atoms": 0.273, "formation_energy_eV_per_atom": -2.309, "structure_is_from": "the Materials Project"}], "energy_above_that_mixture_meV_per_atom": -13}, "structure": {"cell": {"a": 5.448, "b": 5.162, "c": 10.871, "beta": 108.79}, "sites": [["Ag", "4e", 0.3591, 0.2249, 0.3259], ["Ni", "2a", 0, 0, 0], ["F", "4e", 0.0551, 0.1387, 0.1788], ["F", "4e", 0.1555, 0.1986, 0.4436], ["F", "4e", 0.3332, 0.6902, 0.5295], ["F", "4e", 0.4396, 0.7341, 0.2886]], "relaxed_in": "r²SCAN+U (U = 2.4 eV on Ni)", "before_relaxation": {"source": "a guess, made by putting other elements into another crystal's structure, and relaxing or resizing it with learned potentials", "space_group": "P2_1/c", "cell": {"a": 5.479, "b": 5.451, "c": 10.739, "beta": 109.21}, "sites": [["Ag", "4e", 0.3805, 0.2128, 0.327], ["Ni", "2a", 0, 0, 0], ["F", "4e", 0.0763, 0.1269, 0.1776], ["F", "4e", 0.1677, 0.2259, 0.4429], ["F", "4e", 0.3136, 0.6903, 0.5274], ["F", "4e", 0.4109, 0.6986, 0.285]]}}, "notes_on_the_results": {"notes": ["DFT reaches this structure both by itself and after a learned potential has taken the relaxation's first steps. No distortion of lower symmetry was looked for, except any that an order of spins or orbitals brings, so the crystal may be unstable against one.", "Through its 6 F, Ag shares edges with 2 Ag, and corners with 2 Ag (Ag–F–Ag 150°) and 3 Ni. Through its 6 F, Ni shares corners with 6 Ag.", "Occupations of the d shells' natural orbitals, out of 1 for each spin, with U = 2.4 eV on Ni: Ni, majority 1.00 × 2, 0.99, 0.98, 0.97 and minority 1.00, 0.99, 0.98, 0.12, 0.10.", "The band gap is indirect, from the zone-boundary point k = (0, 0.5, 0.5) to the zone-boundary point k = (0.5, 0, 0). The least direct gap lies at the zone-boundary point k = (0.5, 0, 0). Here k is in the reciprocal axes of the conventional cell."]}, "run_times": {"relaxation_and_ground_state": ["The learned potential PET-OMat, first guess at the structure, which DFT may not use (22 atoms): 11 s on 4 vCPUs (AMD EPYC).", "r²SCAN+U single point, 7 runs (22 atoms): from 14 s (36 k-points, light settings) to 24 s (36 k-points, spin-polarised, light settings) on 4 vCPUs (AMD EPYC), summing to 2.4 min.", "r²SCAN+U single point, 11 runs: from 9 s (22 atoms, 36 k-points, spin-polarised, light settings) to 47 s (22 atoms, 140 k-points, spin-polarised) on 16 vCPUs (AMD EPYC), summing to 4.0 min.", "r²SCAN+U relaxation, 4 runs (22 atoms): from 15 s (24 k-points, spin-polarised, 5 steps) to 20 s (36 k-points, 11 steps) on 16 vCPUs (AMD EPYC), summing to 69 s.", "r²SCAN+U single point with band energies, 3 runs (22 atoms, 140 k-points, spin-polarised): from 46 s (bands at 82 k-points) to 56 s (bands at 141 k-points) on 16 vCPUs (AMD EPYC), summing to 2.6 min.", "Together these used 2.2 vCPU-hours."]}}